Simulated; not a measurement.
{"formula": "KNa2RhF6", "space_group": "P2_1/c", "property": "orbital make-up of the electronic states", "method": {"name": "r²SCAN, with Löwdin's projections of the states", "program": "our DFT code", "known_error": "In our tests on 61 crystals, our DFT code and VASP agreed within 0.05 eV on a centre and 1 point on a share nine times in ten, but another choice of orbitals often changes a share by 10 to 60% of itself, and typically moves a centre by 0.1 eV, or by 0.3 for an early metal's d and 0.7 for a metal's p."}, "notes": ["Our DFT code projects the states on free atoms' orbitals, made orthogonal by Löwdin's method, and our own script averages over energy, so counts and shares are approximate.", "A shell's centre is the mean energy of the middle 80% of its filled states, over all its element's atoms, and its marks are the means around their 10% and 90% points. Its count includes its share of the bonds, so a formally empty shell has one too.", "What a shell has below the lowest energy that is counted, as in the 2s bands of N, O and F, is left out, so its count can be short.", "Energies are from the valence-band top, and states are counted down to −12 eV, or −17 for K 3p. A shell may have gaps between its marks, so its centre is a mean and needn't be a level. Weight in a distant band can pull a mark far out, and the centre too.", "The shares of the highest filled and the lowest empty state are means over any states that are degenerate with them. Those within 0.3 eV can differ, since a flatter band nearby can outweigh that state.", "The rest of the states lies in shells that aren't named, such as most elements' outer s, or in no orbital, as between the atoms. Most metals' empty p shells aren't projected on, so their neighbours' counts and shares take in part of that weight.", "The remaining notes are on the crystal's structure and ground state.", "In our tests on compounds of Rh, Ir, Pd, Pt or Au with oxygen or a halogen, the gap in r²SCAN was typically 30 to 50% narrower than HSE06's, which may itself be too wide."], "values": {"filled_shells": {"K 3p": {"electrons_per_atom": 6.0, "centre_eV": -12.15, "lower_mark_eV": -12.2, "upper_mark_eV": -12.1}, "Rh 4d": {"electrons_per_atom": 7.1, "centre_eV": -1.75, "lower_mark_eV": -5.8, "upper_mark_eV": 0.0}, "F 2p": {"electrons_per_atom": 5.7, "centre_eV": -4.08, "lower_mark_eV": -5.6, "upper_mark_eV": -2.8}}, "shares_within_0.3_eV_of_the_valence_band_top_percent": {"Rh 4d": 75, "F 2p": 23, "the rest": 2}, "shares_within_0.3_eV_of_the_conduction_band_bottom_percent": {"Rh 4d": 66, "F 2p": 28, "the rest": 5}, "shares_of_the_highest_filled_state_percent": {"Rh 4d": 73, "F 2p": 26, "the rest": 1}, "shares_of_the_lowest_empty_state_percent": {"Rh 4d": 66, "F 2p": 28, "the rest": 6}}, "structure": {"cell": {"a": 5.689, "b": 6.144, "c": 9.92, "beta": 124.03}, "sites": [["K", "2a", 0, 0, 0], ["Na", "4e", 0.2135, 0.0272, 0.7155], ["Rh", "2d", 0.5, 0, 0.5], ["F", "4e", 0.1762, 0.1488, 0.481], ["F", "4e", 0.2235, 0.7372, 0.8681], ["F", "4e", 0.4359, 0.1437, 0.3017]], "relaxed_in": "r²SCAN", "starting_structure": "a calculated one from the Alexandria database"}, "ground_state": {"method": "r²SCAN", "program": "our DFT code", "energy_above_hull_meV_per_atom": 43, "magnetic_order": "none"}, "notes_on_the_results": {"notes": ["The highest energy at which K 3p holds most of the states is −12.07 eV, and the next band begins 6.00 eV above that."]}, "run_times": {"this_property": ["Our DFT code, r²SCAN single point with density of states (20 atoms, 60 k-points, 630-point k-mesh for the density of states): 54 s on 16 vCPUs (Intel Xeon)."]}}